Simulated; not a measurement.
{"material": "amorphous Si₇₀Y₂₄Ta₆ oxide", "family": "silicate, aluminate and oxynitride glasses", "design": {"Al": 0, "Mg": 0, "Sr": 0, "La": 0, "Y": 24, "Sc": 0, "Ta": 6, "Ti": 0, "nitrogen": 0}, "nominal_atomic_percent": {"Si": 24.05, "Y": 8.25, "Ta": 2.06, "O": 65.64}, "method": "A learned potential (a NEP fitted to r²SCAN) cooled 16 melts of about 400 atoms from 3942 K at 7 K/ps in LAMMPS. Anions were kept from pairing in the melts, and any percentage of N in the name is of the anions. The densities and neighbours are the potential's, at 300 K, over the 16 that stayed amorphous. The mean coordination counts the anions around a cation, which lie within 2.1 Å of Si, 2.6 Å of Ta and 3 Å of Y. The neighbours are counted in the same way. The rest are means over small cells, which the potential quenched faster. r²SCAN in the DFT code relaxed the atoms without spin, in a cell whose volume the potential had set, and HSE06 was run on the result. A gap lies between a cell's highest filled and lowest empty levels at Γ, so tail and defect states count. The formation energy is from the elements' crystals and O₂ and N₂ molecules, with no correction. The quench is many orders of magnitude faster than any real melt's, and the glass has no hydrogen or pores, so a deposited film may be denser or lighter. This composition may crystallise or unmix when it is really melted.", "check_against_measurements": {"summary": "This method's density was compared with 56 measurements on bulk silicate, aluminate and oxynitride glasses, of which 23 were new after the potential's last refit. It was 4% low on average and 11% low at worst, in the only glass with Ta, and a change between two glasses was off by 3.7% (root mean square). Only one glass had Ti, and every one with nitrogen also had Mg, Sr, Sc, Y or La. The number density is the same quantity over the known mean mass, so it has the same errors. No deposited film was compared, and nor was any gap, formation energy or coordination number.", "properties": {"density": {"bar": "met", "least_change_taken_as_resolved": "8%"}, "number density": {"bar": "met", "least_change_taken_as_resolved": "8%"}}}, "density_g_per_cm3": {"mean": 3.225, "standard_error": 0.017}, "atoms_per_nm3": {"mean": 68.593, "standard_error": 0.3}, "mean_coordination": {"mean": 4.624, "standard_error": 0.013}, "formation_energy_ev_per_atom": {"mean": -3.101, "standard_error": 0.009}, "r2scan_gap_ev": {"mean": 4.567, "standard_error": 0.163}, "hse06_gap_ev": {"mean": 5.697, "standard_error": 0.16}, "each_glass_density_g_per_cm3": [3.26, 3.133, 3.246, 3.137, 3.18, 3.213, 3.375, 3.257, 3.197, 3.296, 3.178, 3.198, 3.336, 3.173, 3.205, 3.212], "neighbours": {"Si": {"O": {"number": 4.004, "distance_angstrom": 1.629}}, "Ta": {"O": {"number": 5.333, "distance_angstrom": 1.974}}, "Y": {"O": {"number": 6.258, "distance_angstrom": 2.359}}}, "small_cells": {"asked": 6, "relaxed": 6, "with_hse06": 6, "whose_relaxation_ended_early": 0, "with_crystalline_order": 0}, "run_times": ["a learned potential's quench at 7 K/ps in LAMMPS, 4 melts to a run, 4 runs (399 to 402 atoms): 4,025 to 4,671 s each on 4 vCPUs (AMD EPYC).", "a learned potential's quench of 6 small cells in LAMMPS (79 atoms): 191 s on 4 vCPUs (AMD EPYC).", "r²SCAN relaxation, 6 runs (78 to 79 atoms): 54 to 134 s each on 16 vCPUs (Intel Xeon).", "r²SCAN single point, 6 runs (78 to 79 atoms): 5 to 15 s each on 16 vCPUs (AMD EPYC, Intel Xeon).", "HSE06 single point, 6 runs (78 to 79 atoms): 12 to 33 s each on 16 vCPUs (AMD EPYC, Intel Xeon)."]}